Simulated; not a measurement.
{"formula": "Al3AsSe3", "space_group": "Cm", "property": "refractive index and optical absorption", "method": {"name": "r²SCAN+rVV10 by independent particles, moved to HSE06's gap, without excitons, local fields, phonons or spin–orbit coupling", "program": "dft", "known_error": "In our tests on 54 crystals with direct gaps over 1.2 eV, it missed the refractive index measured below the gap by 3% on average, while Abbe numbers were about a quarter too high, and absorption near the edge was often only half the measured."}, "notes": ["The onsets share the error of HSE06's gap. In our tests on 150 semiconductors to which it gave 1 to 4 eV, HSE06 missed the measured gap by 0.3 eV on average, and was up to about 1 eV too narrow in ionic ones.", "Coordinates of k are in the reciprocal axes of the conventional cell.", "The remaining notes are on the crystal's structure and ground state.", "The gap in r²SCAN+rVV10 is typically 20 to 30% too narrow, by our tests."], "caution": "Some of these results are doubtful; see the notes after them.", "structure": {"cell": {"a": 12.987, "b": 3.879, "c": 6.803, "beta": 99.13}, "sites": [["Al", "2a", 0, 0, 0], ["Al", "2a", 0.2304, 0, 0.7678], ["Al", "2a", 0.4935, 0, 0.5046], ["As", "2a", 0.4221, 0, 0.8142], ["Se", "2a", 0.1805, 0, 0.0788], ["Se", "2a", 0.6808, 0, 0.5493], ["Se", "2a", 0.9248, 0, 0.3109]], "relaxed_in": "r²SCAN+rVV10", "starting_structure": "a calculated one, made by putting other elements into a structure from the Materials Project or the Crystallography Open Database and relaxing it with the learned potential PET-OMat"}, "values": {"refractive_index_at_long_wavelengths": 2.48, "electronic_permittivity": 6.14, "refractive_index_at_589_nm": 2.62, "refractive_index_at_589_nm_by_polarisation": {"along b": 2.61, "at 23° from c": 2.63, "at 32° from a": 2.64}, "birefringence_at_long_wavelengths": 0.037, "birefringence_at_589_nm": 0.032, "abbe_number": null, "onset_of_direct_absorption_at_1_per_μm_eV": 3.08, "onset_above_band_gap_eV": 1.1, "onset_of_direct_absorption_at_10_per_μm_eV": 3.92, "direct_absorption_at_589_nm_per_μm": 0.023, "efficiency_of_an_ideal_solar_cell_0.5_μm_thick_by_direct_absorption_percent": 5.2}, "ground_state": {"method": "r²SCAN+rVV10", "program": "dft", "energy_above_hull_meV_per_atom": 13, "magnetic_order": "none"}, "notes_on_the_results": {"notes": ["Every transition is moved up by 0.44 eV, which makes the least direct gap 1.98 eV, as in HSE06. That is also its band gap.", "The transition across r²SCAN+rVV10's least direct gap, at the zone-boundary point k = (1, 0, 0), is weak: its Kane energy 2|p|²/m is 0.01 eV, as a mean over polarisations. The first transition at that point whose mean Kane energy is 1 eV or more lies 2.12 eV higher.", "Direct absorption that is under 1 per μm, but can still matter in a thick piece, begins at the least direct gap of 1.98 eV.", "Some polarisation reaches 1 per μm at 2.70 eV, and at 3.40 eV all of them do, a spread of 0.70 eV. The first polarisation lies along b and the last at 37° from c, 90° apart.", "Up to 9 eV, the mean ε₂, smoothed, has a peak of 15 at 5.9 eV.", "Light of 589 nm lies above the direct gap, so the index there is the real part of a complex one, which we haven't tested and which can change fast with the wavelength. The mean index rises by 0.1203 from 656 to 486 nm, for an Abbe number of 13.5, which doesn't count, since the crystal absorbs at or near those wavelengths.", "Sunlight (AM1.5G) offers 15.1 mA/cm² above the band gap of 1.98 eV, of which a film 500 nm thick on a mirror, with no reflection at its front, absorbs 3.5. With only the radiative loss of a perfect absorber with that gap, a film's efficiency would be 5.2%."]}, "run_times": {"this_property": ["HSE06 single point with band energies (7 atoms, 72 k-points, bands at 3 k-points): 20 s on 16 vCPUs (AMD EPYC).", "r²SCAN+rVV10 single point with independent-particle optics, 2 runs (7 atoms, 96 k-points): 28 s (1 k-point for the optics, 13 empty bands) and 8.2 min (32 empty bands) on 4 vCPUs (AMD EPYC).", "Together these used 40 vCPU-minutes."]}}